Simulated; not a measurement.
{"formula": "Ti6PtSe2", "space_group": "P-62m", "property": "electric field gradients and quadrupole couplings", "method": {"name": "r²SCAN", "program": "dft", "known_error": "In our tests on 74 crystals, 83 quadrupole couplings of various elements lay typically 10% from the measured ones, and within 25% four times in five, though small ones can be far off."}, "notes": ["The gradients are for atoms at rest. Vzz is the tensor's principal value of largest size. A coupling is the size of eQVzz/h, for the isotope's tabulated quadrupole moment Q (Stone, IAEA, INDC(NDS)-0833, 2021). A site's number counts its element's sites in the structure's order.", "Spin–orbit coupling is left out, which can move the gradients at and beside Pt. In our tests it moved some heavy elements' by next to nothing, and Bi's in Bi₂Se₃ by over half."], "caution": "Some of these results are doubtful; see the notes after them.", "structure": {"cell": {"a": 6.977, "c": 3.479}, "sites": [["Ti", "3f", 0.4161, 0, 0], ["Ti", "3g", 0.7384, 0, 0.5], ["Pt", "1a", 0, 0, 0], ["Se", "2d", "1/3", "2/3", 0.5]], "relaxed_in": "r²SCAN", "starting_structure": "a calculated one from the Alexandria database"}, "values": {"sites": {"Ti1": {"Vzz_1e21_V_per_m2": -6.04, "asymmetry": 0.55, "Vzz_axis": "at right angles to c (towards a neighbouring Pt)", "isotope": "49Ti", "quadrupole_coupling_size_MHz": 36.1, "highest_NQR_line_MHz": 7.49}, "Ti2": {"Vzz_1e21_V_per_m2": 3.56, "asymmetry": 0.62, "Vzz_axis": "at right angles to c", "isotope": "49Ti", "quadrupole_coupling_size_MHz": 21.3, "highest_NQR_line_MHz": 4.37}, "Pt": {"Vzz_1e21_V_per_m2": null}, "Se": {"Vzz_1e21_V_per_m2": -2.43, "asymmetry": 0.0}}}, "ground_state": {"method": "r²SCAN", "program": "dft", "energy_above_hull_meV_per_atom": 82, "magnetic_order": "none"}, "notes_on_the_results": {"notes": ["In 10²¹ V/m², Vzz comes out as +21.9 (asymmetry 0.00) at Pt. That isn't given as a value, since it's what is left of large parts that cancel, on which our codes have disagreed.", "At Se, a coarser mesh of k-points may change the gradient by up to a quarter, or by 0.04 × 10²¹ V/m² where it is small."]}, "run_times": {"this_property": ["r²SCAN single point with electric field gradients (9 atoms, 3,312 k-points): 20 s on 16 vCPUs (AMD EPYC).", "r²SCAN single point with electric field gradients (9 atoms, 1,458 k-points): 83 s on 4 vCPUs (Intel Xeon).", "Together these used 11 vCPU-minutes."]}}